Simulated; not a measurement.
{"formula": "LaTiIr2Al", "space_group": "I-4m2", "property": "relaxed structure and formation energy", "method": {"name": "r²SCAN", "program": "dft", "known_error": "On alloys and other crystals with few anions or none in our tests, it missed measured formation enthalpies by 0.05 eV per atom and volumes by 1.5% on average. Its competing phases and elements may have used any of our builds. Put on one zero, their energies agreed within 0.13 meV per atom in nine of ten, but about one magnetic run in fifty ended in another state."}, "notes": ["A learned potential took the relaxation's first steps, and DFT finished it. No distortion of lower symmetry was looked for, except any that an order of spins or orbitals brings, so the crystal may be unstable against one.", "The values with spin–orbit coupling rest on a further run, with no atom moved. All the others leave it out.", "The hull is built from a list of measured and predicted phases of these elements, in the same method. Most of those were relaxed by a learned potential and then loosely by DFT, which in a few left the potential's cell as it was.", "In our tests the cohesive energies of 22 transition metals missed by 0.4 eV per atom on average, and a compound carries its elements' errors in proportion.", "The states at the Fermi level are averaged over about 0.1 eV.", "Our list of phases has no other structure of this formula, so none was compared."], "structure": {"cell": {"a": 4.105, "c": 11.498}, "sites": [["La", "2a", 0, 0, 0], ["Ti", "2c", 0, 0.5, 0.25], ["Ir", "4e", 0, 0, 0.382], ["Al", "2d", 0, 0.5, 0.75]], "relaxed_in": "r²SCAN", "before_relaxation": {"source": "a calculated one from the Alexandria database", "space_group": "I-4m2", "cell": {"a": 4.113, "c": 11.571}, "sites": [["La", "2a", 0, 0, 0], ["Ti", "2c", 0, 0.5, 0.25], ["Ir", "4e", 0, 0, 0.3824], ["Al", "2d", 0, 0.5, 0.75]]}}, "values": {"formation_energy_eV_per_atom": -0.939, "energy_above_hull_meV_per_atom": 0, "cohesive_energy_eV_per_atom": 6.23, "band_gap_eV": 0.0, "states_at_fermi_level_per_eV_per_atom": 0.71, "unenhanced_sommerfeld_coefficient_mJ_per_K2_per_mol_of_atoms": 1.69, "density_g_per_cm3": 10.25, "volume_Å3_per_atom": 19.37, "magnetic_order": "none", "formation_energy_with_spin_orbit_eV_per_atom": -0.933, "band_gap_with_spin_orbit_eV": 0.0, "states_at_fermi_level_with_spin_orbit_per_eV_per_atom": 0.74, "dimensions_of_bonding": 3, "is_polar": false, "nearest_neighbours_Å": {"Ir–Al": 2.55, "Ti–Ir": 2.55, "La–Ir": 3.2}, "neighbours": {"La": "8 Ir at 3.20 Å, 4 Ti at 3.53 Å and 4 Al at 3.53 Å", "Ti": "4 Ir at 2.55 Å, 4 Al at 2.90 Å and 4 La at 3.53 Å [distorted cuboctahedron]", "Ir": "2 Ti at 2.55 Å, 2 Al at 2.55 Å, 1 Ir at 2.71 Å and 4 La at 3.20 Å", "Al": "4 Ir at 2.55 Å, 4 Ti at 2.90 Å and 4 La at 3.53 Å [distorted cuboctahedron]"}, "lowest_mixture_of_other_formulas": [{"formula": "LaIrAl", "space_group": "Pnma", "share_of_atoms": 0.4, "formation_energy_eV_per_atom": -0.888, "structure_is_by_analogy": true}, {"formula": "LaTi2Ir2", "space_group": "I4/mmm", "share_of_atoms": 0.333, "formation_energy_eV_per_atom": -0.876, "structure_is_from": "OQMD"}, {"formula": "Ir2TiAl", "space_group": "I4/mmm", "share_of_atoms": 0.267, "formation_energy_eV_per_atom": -1.078, "structure_is_from": "OQMD"}], "energy_above_that_mixture_meV_per_atom": -4}, "notes_on_the_results": {"notes": ["The formation energy is relative to double hcp La, ω-Ti (lower in r²SCAN than its usual form), fcc Ir and fcc Al.", "No lower state came from starting with parallel or opposed spins."]}, "run_times": {"relaxation_and_ground_state": ["The learned potential PET-MAD, first guess at the structure, which DFT may not use (5 atoms): 17 s on 4 vCPUs (Intel Xeon).", "r²SCAN single point, 10 runs: from 7 s (5 atoms, 400 k-points, light settings) to 27 s (10 atoms, 200 k-points, spin-polarised, light settings) on 4 vCPUs (AMD EPYC), summing to 2.3 min.", "r²SCAN single point (10 atoms, 288 k-points, spin-polarised, light settings): 11 s on 16 vCPUs (AMD EPYC).", "r²SCAN relaxation (5 atoms, 400 k-points, 6 steps): 17 s on 4 vCPUs (AMD EPYC).", "r²SCAN single point with band energies (5 atoms, 512 k-points, bands at 187 k-points): 19 s on 4 vCPUs (AMD EPYC).", "r²SCAN single point with density of states (5 atoms, 243 k-points, 1,944-point k-mesh for the density of states): 15 s on 4 vCPUs (AMD EPYC).", "r²SCAN+SOC single point with density of states (5 atoms, 243 k-points, 1,944-point k-mesh for the density of states): 15 s on 16 vCPUs (AMD EPYC).", "Together these used 21 vCPU-minutes."]}}